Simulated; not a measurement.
{"formula": "Pd12Bi3Sb", "space_group": "P4/mmm", "property": "Mössbauer parameters", "of": {"nucleus": "121Sb"}, "method": {"name": "r²SCAN", "program": "dft", "known_error": "In our tests its isomer shifts missed 16 measured ones by 0.5 mm/s on average, and its quadrupole couplings missed 83 measured ones of various elements, three of them Sb's, by 10% in the median."}, "notes": ["The parameters are for atoms at rest. Velocities are for the γ ray of 37.13 keV. The coupling is eQVzz, for the ground level's tabulated quadrupole moment Q of −543 mb (Stone, IAEA, INDC(NDS)-0833, 2021).", "The isomer shift is against InSb, from the density at the nucleus by a straight line that is fitted to the measured shifts of 16 sites. In our tests that line put InSb itself at +0.47 mm/s, and not at zero. How well it ranks similar crystals hasn't been tested.", "Spin–orbit coupling is left out, which can move the gradients at and beside Bi and Sb. In our tests it moved some heavy elements' by next to nothing, and Bi's in Bi₂Se₃ by over half."], "caution": "Some of these results are doubtful; see the notes after them.", "structure": {"cell": {"a": 4.084, "c": 16.333}, "sites": [["Pd", "1a", 0, 0, 0], ["Pd", "1b", 0, 0, 0.5], ["Pd", "2g", 0, 0, 0.2535], ["Pd", "4i", 0, 0.5, 0.1263], ["Pd", "4i", 0, 0.5, 0.3811], ["Bi", "1c", 0.5, 0.5, 0], ["Bi", "2h", 0.5, 0.5, 0.2528], ["Sb", "1d", 0.5, 0.5, 0.5]], "relaxed_in": "r²SCAN", "starting_structure": "a calculated one from the Alexandria database"}, "values": {"sites": {"Sb": {"isomer_shift_mm_per_s": 0.71, "quadrupole_coupling_mm_per_s": 0.44}}}, "ground_state": {"method": "r²SCAN", "program": "dft", "energy_above_hull_meV_per_atom": 42, "magnetic_order": "none"}, "notes_on_the_results": {"notes": ["At Sb, a coarser mesh of k-points changes the quadrupole coupling by 0.15 mm/s.", "So its gradient, in 10²¹ V/m², isn't given as a value: Vzz = −0.99 along c and η = 0.", "By Löwdin's projections, Sb's valence shell holds 1.61 s and 3.14 p electrons, of which the p orbital along the axis of Vzz holds 1.05 electrons, and the two across it 1.05 each on average. These counts move charge from anions to cations, so they compare only between sites with like neighbours, and to about 0.03 electron. In our tests an imbalance of under 0.2 electron followed the gradient poorly. In a few test crystals an s electron was worth about −19 mm/s of shift, and a p electron +1."]}, "run_times": {"this_property": ["r²SCAN single point with electric field gradients (16 atoms, 676 k-points): 31 s on 16 vCPUs (Intel Xeon).", "r²SCAN single point with electric field gradients (16 atoms, 324 k-points): 57 s on 4 vCPUs (Intel Xeon).", "r²SCAN single point (16 atoms, 768 k-points): 40 s on 16 vCPUs (Intel Xeon).", "Together these used 23 vCPU-minutes."]}}